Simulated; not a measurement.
{"series": "dissociative adsorption, as the site's atoms change (reaction: Ge₂H₆(g) → GeH₃* + GeH₃*; crystal: Si₀.₇₅Ge₀.₂₅; face: (001)-2×1; cover of the other sites: H; site: the two atoms of one dimer; strain: that of growth on Si)", "what_changes": "the site's atoms", "about": "These values are gathered from the members' own records, and the series may have further members that aren't given here. A pair of members is compared in the methods that have both. The methods disagree on it if two put it in opposite orders, each by more than any stated margin, and it's otherwise too close to tell if one is within that margin. Signs are counted likewise. A percentage is null where the mean size is within the margin. Agreement between methods doesn't show that they're right.", "quantities": [{"quantity": "the barrier from the lowest earlier minimum on the surface to the saddle, in eV", "methods_and_checks": [{"for": ["at the two atoms of one dimer (bare Ge and bare Ge)"], "about": "Plane-wave PAW DFT on slabs in the DFT code, with no zero-point terms. A learned potential proposed the structures, r²SCAN+rVV10 converged them, and any other method is a single point on those. This sort of step missed our check against measurements. Against 3 measured activation energies of hydrides' and HCl's sticking on Si(001) and Ge(001), with zero-point terms added and the lowest of our mechanisms for each, r²SCAN+rVV10 was off by 0.33 eV on average (98% of their mean size), and too low in each. On the same structures the error was 0.26 eV (77%) in HSE06-D3(BJ), 0.21 eV (62%) in rev-vdW-DF2, 0.19 eV (57%) in RPBE. An apparent activation energy of sticking is only a rough measure of the saddle's energy from the gas. RPBE has no dispersion term, so can put a state that dispersion binds, as it does a large adsorbed molecule, far too high. The methods' agreement is therefore also counted without it. A value “on a cluster” is a hybrid's on the slab, corrected to the named method on a cluster that is cut from it, and so isn't independent of that hybrid's."}, {"for": ["at the two atoms of one dimer (bare Si and bare Ge)", "at the two atoms of one dimer (bare Si and bare Si)"], "about": "Plane-wave PAW DFT on slabs in the DFT code, with no zero-point terms. A learned potential proposed the structures, r²SCAN+rVV10 converged them, and any other method is a single point on those. This sort of step missed our check against measurements. Against 3 measured activation energies of hydrides' and HCl's sticking on Si(001) and Ge(001), with zero-point terms added and the lowest of our mechanisms for each, r²SCAN+rVV10 was off by 0.33 eV on average (98% of their mean size), and too low in each. On the same structures the error was 0.26 eV (77%) in HSE06-D3(BJ), 0.21 eV (62%) in rev-vdW-DF2, 0.19 eV (57%) in RPBE. An apparent activation energy of sticking is only a rough measure of the saddle's energy from the gas. RPBE has no dispersion term, so can put a state that dispersion binds, as it does a large adsorbed molecule, far too high. The methods' agreement is therefore also counted without it."}], "members": [{"member": "at the two atoms of one dimer (bare Ge and bare Ge)", "note": "Its own record lists a doubt.", "r²SCAN+rVV10": 0.88, "HSE06-D3(BJ)": 0.95, "rev-vdW-DF2": 0.89, "RPBE": 0.74, "ωB97M-V on a cluster": 1.13}, {"member": "at the two atoms of one dimer (bare Si and bare Ge)", "note": "Its own record lists a doubt.", "r²SCAN+rVV10": 0.81, "HSE06-D3(BJ)": 0.87, "rev-vdW-DF2": 0.79, "RPBE": 0.62, "ωB97M-V": 1.01}, {"member": "at the two atoms of one dimer (bare Si and bare Si)", "note": "No path was found."}], "agreement": {"margin": 0.03, "all methods but RPBE and ωB97M-V on a cluster": {"on_each_member's_sign": {"agree": 2, "disagree": 0}, "on_each_pair's_order": {"agree": 1, "disagree": 0}}, "all methods": {"on_each_member's_sign": {"agree": 2, "disagree": 0}, "on_each_pair's_order": {"agree": 1, "disagree": 0}}, "HSE06-D3(BJ) against r²SCAN+rVV10": {"on_each_member's_sign": {"agree": 2, "disagree": 0}, "on_each_pair's_order": {"agree": 1, "disagree": 0}, "mean_difference": 0.065, "mean_absolute_difference_as_percent_of_the_mean_size": 7.7, "mean_absolute_difference_in_changes_between_members_as_percent_of_their_mean_size": 14.3}, "rev-vdW-DF2 against r²SCAN+rVV10": {"on_each_member's_sign": {"agree": 2, "disagree": 0}, "on_each_pair's_order": {"agree": 1, "disagree": 0}, "mean_difference": -0.005, "mean_absolute_difference_as_percent_of_the_mean_size": 1.8, "mean_absolute_difference_in_changes_between_members_as_percent_of_their_mean_size": 42.9}, "RPBE against r²SCAN+rVV10": {"on_each_member's_sign": {"agree": 2, "disagree": 0}, "on_each_pair's_order": {"agree": 1, "disagree": 0}, "mean_difference": -0.165, "mean_absolute_difference_as_percent_of_the_mean_size": 19.5, "mean_absolute_difference_in_changes_between_members_as_percent_of_their_mean_size": 71.4}}}, {"quantity": "the largest rise on the whole way from the reactants to the products, any desorption included, in eV", "methods_and_checks": [{"for": ["at the two atoms of one dimer (bare Ge and bare Ge)"], "about": "Plane-wave PAW DFT on slabs in the DFT code, with no zero-point terms. A learned potential proposed the structures, r²SCAN+rVV10 converged them, and any other method is a single point on those. This sort of step missed our check against measurements. Against 3 measured activation energies of hydrides' and HCl's sticking on Si(001) and Ge(001), with zero-point terms added and the lowest of our mechanisms for each, r²SCAN+rVV10 was off by 0.33 eV on average (98% of their mean size), and too low in each. On the same structures the error was 0.26 eV (77%) in HSE06-D3(BJ), 0.21 eV (62%) in rev-vdW-DF2, 0.19 eV (57%) in RPBE. An apparent activation energy of sticking is only a rough measure of the saddle's energy from the gas. RPBE has no dispersion term, so can put a state that dispersion binds, as it does a large adsorbed molecule, far too high. The methods' agreement is therefore also counted without it. A value “on a cluster” is a hybrid's on the slab, corrected to the named method on a cluster that is cut from it, and so isn't independent of that hybrid's."}, {"for": ["at the two atoms of one dimer (bare Si and bare Ge)", "at the two atoms of one dimer (bare Si and bare Si)"], "about": "Plane-wave PAW DFT on slabs in the DFT code, with no zero-point terms. A learned potential proposed the structures, r²SCAN+rVV10 converged them, and any other method is a single point on those. This sort of step missed our check against measurements. Against 3 measured activation energies of hydrides' and HCl's sticking on Si(001) and Ge(001), with zero-point terms added and the lowest of our mechanisms for each, r²SCAN+rVV10 was off by 0.33 eV on average (98% of their mean size), and too low in each. On the same structures the error was 0.26 eV (77%) in HSE06-D3(BJ), 0.21 eV (62%) in rev-vdW-DF2, 0.19 eV (57%) in RPBE. An apparent activation energy of sticking is only a rough measure of the saddle's energy from the gas. RPBE has no dispersion term, so can put a state that dispersion binds, as it does a large adsorbed molecule, far too high. The methods' agreement is therefore also counted without it."}], "members": [{"member": "at the two atoms of one dimer (bare Ge and bare Ge)", "note": "Its own record lists a doubt.", "r²SCAN+rVV10": 0.88, "HSE06-D3(BJ)": 0.95, "rev-vdW-DF2": 0.89, "RPBE": 1.0, "ωB97M-V on a cluster": 1.13}, {"member": "at the two atoms of one dimer (bare Si and bare Ge)", "note": "Its own record lists a doubt.", "r²SCAN+rVV10": 0.81, "HSE06-D3(BJ)": 0.87, "rev-vdW-DF2": 0.79, "RPBE": 0.82, "ωB97M-V": 1.01}, {"member": "at the two atoms of one dimer (bare Si and bare Si)", "note": "No path was found."}], "agreement": {"margin": 0.03, "all methods but RPBE and ωB97M-V on a cluster": {"on_each_member's_sign": {"agree": 2, "disagree": 0}, "on_each_pair's_order": {"agree": 1, "disagree": 0}}, "all methods": {"on_each_member's_sign": {"agree": 2, "disagree": 0}, "on_each_pair's_order": {"agree": 1, "disagree": 0}}, "HSE06-D3(BJ) against r²SCAN+rVV10": {"on_each_member's_sign": {"agree": 2, "disagree": 0}, "on_each_pair's_order": {"agree": 1, "disagree": 0}, "mean_difference": 0.065, "mean_absolute_difference_as_percent_of_the_mean_size": 7.7, "mean_absolute_difference_in_changes_between_members_as_percent_of_their_mean_size": 14.3}, "rev-vdW-DF2 against r²SCAN+rVV10": {"on_each_member's_sign": {"agree": 2, "disagree": 0}, "on_each_pair's_order": {"agree": 1, "disagree": 0}, "mean_difference": -0.005, "mean_absolute_difference_as_percent_of_the_mean_size": 1.8, "mean_absolute_difference_in_changes_between_members_as_percent_of_their_mean_size": 42.9}, "RPBE against r²SCAN+rVV10": {"on_each_member's_sign": {"agree": 2, "disagree": 0}, "on_each_pair's_order": {"agree": 1, "disagree": 0}, "mean_difference": 0.065, "mean_absolute_difference_as_percent_of_the_mean_size": 7.7, "mean_absolute_difference_in_changes_between_members_as_percent_of_their_mean_size": 157.1}}}, {"quantity": "the saddle's energy from the gas, in eV", "methods_and_checks": [{"for": ["at the two atoms of one dimer (bare Ge and bare Ge)"], "about": "Plane-wave PAW DFT on slabs in the DFT code, with no zero-point terms. A learned potential proposed the structures, r²SCAN+rVV10 converged them, and any other method is a single point on those. This sort of step missed our check against measurements. Against 3 measured activation energies of hydrides' and HCl's sticking on Si(001) and Ge(001), with zero-point terms added and the lowest of our mechanisms for each, r²SCAN+rVV10 was off by 0.33 eV on average (98% of their mean size), and too low in each. On the same structures the error was 0.26 eV (77%) in HSE06-D3(BJ), 0.21 eV (62%) in rev-vdW-DF2, 0.19 eV (57%) in RPBE. An apparent activation energy of sticking is only a rough measure of the saddle's energy from the gas. RPBE has no dispersion term, so can put a state that dispersion binds, as it does a large adsorbed molecule, far too high. The methods' agreement is therefore also counted without it. A value “on a cluster” is a hybrid's on the slab, corrected to the named method on a cluster that is cut from it, and so isn't independent of that hybrid's."}, {"for": ["at the two atoms of one dimer (bare Si and bare Ge)", "at the two atoms of one dimer (bare Si and bare Si)"], "about": "Plane-wave PAW DFT on slabs in the DFT code, with no zero-point terms. A learned potential proposed the structures, r²SCAN+rVV10 converged them, and any other method is a single point on those. This sort of step missed our check against measurements. Against 3 measured activation energies of hydrides' and HCl's sticking on Si(001) and Ge(001), with zero-point terms added and the lowest of our mechanisms for each, r²SCAN+rVV10 was off by 0.33 eV on average (98% of their mean size), and too low in each. On the same structures the error was 0.26 eV (77%) in HSE06-D3(BJ), 0.21 eV (62%) in rev-vdW-DF2, 0.19 eV (57%) in RPBE. An apparent activation energy of sticking is only a rough measure of the saddle's energy from the gas. RPBE has no dispersion term, so can put a state that dispersion binds, as it does a large adsorbed molecule, far too high. The methods' agreement is therefore also counted without it."}], "members": [{"member": "at the two atoms of one dimer (bare Ge and bare Ge)", "note": "Its own record lists a doubt.", "r²SCAN+rVV10": 0.36, "HSE06-D3(BJ)": 0.24, "rev-vdW-DF2": 0.4, "RPBE": 1.0, "ωB97M-V on a cluster": 0.5}, {"member": "at the two atoms of one dimer (bare Si and bare Ge)", "note": "Its own record lists a doubt.", "r²SCAN+rVV10": 0.22, "HSE06-D3(BJ)": 0.08, "rev-vdW-DF2": 0.23, "RPBE": 0.82, "ωB97M-V": 0.32}, {"member": "at the two atoms of one dimer (bare Si and bare Si)", "note": "No path was found."}], "agreement": {"margin": 0.03, "all methods but RPBE and ωB97M-V on a cluster": {"on_each_member's_sign": {"agree": 2, "disagree": 0}, "on_each_pair's_order": {"agree": 1, "disagree": 0}}, "all methods": {"on_each_member's_sign": {"agree": 2, "disagree": 0}, "on_each_pair's_order": {"agree": 1, "disagree": 0}}, "HSE06-D3(BJ) against r²SCAN+rVV10": {"on_each_member's_sign": {"agree": 2, "disagree": 0}, "on_each_pair's_order": {"agree": 1, "disagree": 0}, "mean_difference": -0.13, "mean_absolute_difference_as_percent_of_the_mean_size": 44.8, "mean_absolute_difference_in_changes_between_members_as_percent_of_their_mean_size": 14.3}, "rev-vdW-DF2 against r²SCAN+rVV10": {"on_each_member's_sign": {"agree": 2, "disagree": 0}, "on_each_pair's_order": {"agree": 1, "disagree": 0}, "mean_difference": 0.025, "mean_absolute_difference_as_percent_of_the_mean_size": 8.6, "mean_absolute_difference_in_changes_between_members_as_percent_of_their_mean_size": 21.4}, "RPBE against r²SCAN+rVV10": {"on_each_member's_sign": {"agree": 2, "disagree": 0}, "on_each_pair's_order": {"agree": 1, "disagree": 0}, "mean_difference": 0.62, "mean_absolute_difference_as_percent_of_the_mean_size": 213.8, "mean_absolute_difference_in_changes_between_members_as_percent_of_their_mean_size": 28.6}}}, {"quantity": "the adsorption energy, in eV", "methods_and_checks": [{"for": ["at the two atoms of one dimer (bare Ge and bare Ge)"], "about": "Plane-wave PAW DFT on slabs in the DFT code, with no zero-point terms. A learned potential proposed the structures, r²SCAN+rVV10 converged them, and any other method is a single point on those. This sort of step missed our check against measurements. Against 3 measured activation energies of hydrides' and HCl's sticking on Si(001) and Ge(001), with zero-point terms added and the lowest of our mechanisms for each, r²SCAN+rVV10 was off by 0.33 eV on average (98% of their mean size), and too low in each. On the same structures the error was 0.26 eV (77%) in HSE06-D3(BJ), 0.21 eV (62%) in rev-vdW-DF2, 0.19 eV (57%) in RPBE. An apparent activation energy of sticking is only a rough measure of the saddle's energy from the gas. RPBE has no dispersion term, so can put a state that dispersion binds, as it does a large adsorbed molecule, far too high. The methods' agreement is therefore also counted without it. A value “on a cluster” is a hybrid's on the slab, corrected to the named method on a cluster that is cut from it, and so isn't independent of that hybrid's."}, {"for": ["at the two atoms of one dimer (bare Si and bare Ge)", "at the two atoms of one dimer (bare Si and bare Si)"], "about": "Plane-wave PAW DFT on slabs in the DFT code, with no zero-point terms. A learned potential proposed the structures, r²SCAN+rVV10 converged them, and any other method is a single point on those. This sort of step missed our check against measurements. Against 3 measured activation energies of hydrides' and HCl's sticking on Si(001) and Ge(001), with zero-point terms added and the lowest of our mechanisms for each, r²SCAN+rVV10 was off by 0.33 eV on average (98% of their mean size), and too low in each. On the same structures the error was 0.26 eV (77%) in HSE06-D3(BJ), 0.21 eV (62%) in rev-vdW-DF2, 0.19 eV (57%) in RPBE. An apparent activation energy of sticking is only a rough measure of the saddle's energy from the gas. RPBE has no dispersion term, so can put a state that dispersion binds, as it does a large adsorbed molecule, far too high. The methods' agreement is therefore also counted without it."}], "members": [{"member": "at the two atoms of one dimer (bare Ge and bare Ge)", "note": "Its own record lists a doubt.", "r²SCAN+rVV10": -0.52, "HSE06-D3(BJ)": -0.72, "rev-vdW-DF2": -0.49, "RPBE": 0.26, "ωB97M-V on a cluster": -0.63}, {"member": "at the two atoms of one dimer (bare Si and bare Ge)", "note": "Its own record lists a doubt.", "r²SCAN+rVV10": -0.59, "HSE06-D3(BJ)": -0.78, "rev-vdW-DF2": -0.56, "RPBE": 0.21, "ωB97M-V": -0.69}, {"member": "at the two atoms of one dimer (bare Si and bare Si)", "r²SCAN+rVV10": -0.53, "HSE06-D3(BJ)": -0.72, "rev-vdW-DF2": -0.51, "RPBE": 0.23, "ωB97M-V": -0.64}], "agreement": {"margin": 0.03, "all methods but RPBE and ωB97M-V on a cluster": {"on_each_member's_sign": {"agree": 3, "disagree": 0}, "on_each_pair's_order": {"agree": 2, "disagree": 0, "too_close_to_tell": 1}}, "all methods": {"on_each_member's_sign": {"agree": 0, "disagree": 3}, "on_each_pair's_order": {"agree": 1, "disagree": 0, "too_close_to_tell": 2}}, "HSE06-D3(BJ) against r²SCAN+rVV10": {"on_each_member's_sign": {"agree": 3, "disagree": 0}, "on_each_pair's_order": {"agree": 2, "disagree": 0, "too_close_to_tell": 1}, "mean_difference": -0.193, "mean_absolute_difference_as_percent_of_the_mean_size": 35.4, "mean_absolute_difference_in_changes_between_members_as_percent_of_their_mean_size": 14.3}, "rev-vdW-DF2 against r²SCAN+rVV10": {"on_each_member's_sign": {"agree": 3, "disagree": 0}, "on_each_pair's_order": {"agree": 2, "disagree": 0, "too_close_to_tell": 1}, "mean_difference": 0.0267, "mean_absolute_difference_as_percent_of_the_mean_size": 4.9, "mean_absolute_difference_in_changes_between_members_as_percent_of_their_mean_size": 14.3}, "ωB97M-V against r²SCAN+rVV10": {"on_each_member's_sign": {"agree": 2, "disagree": 0}, "on_each_pair's_order": {"agree": 1, "disagree": 0}, "mean_difference": -0.105, "mean_absolute_difference_as_percent_of_the_mean_size": 18.7, "mean_absolute_difference_in_changes_between_members_as_percent_of_their_mean_size": 16.7}, "RPBE against r²SCAN+rVV10": {"on_each_member's_sign": {"agree": 0, "disagree": 3}, "on_each_pair's_order": {"agree": 1, "disagree": 0, "too_close_to_tell": 2}, "mean_difference": 0.78, "mean_absolute_difference_as_percent_of_the_mean_size": 142.7, "mean_absolute_difference_in_changes_between_members_as_percent_of_their_mean_size": 57.1}}}, {"quantity": "the reaction energy, in eV", "methods_and_checks": [{"for": ["at the two atoms of one dimer (bare Ge and bare Ge)"], "about": "Plane-wave PAW DFT on slabs in the DFT code, with no zero-point terms. A learned potential proposed the structures, r²SCAN+rVV10 converged them, and any other method is a single point on those. This sort of step missed our check against measurements. Against 3 measured activation energies of hydrides' and HCl's sticking on Si(001) and Ge(001), with zero-point terms added and the lowest of our mechanisms for each, r²SCAN+rVV10 was off by 0.33 eV on average (98% of their mean size), and too low in each. On the same structures the error was 0.26 eV (77%) in HSE06-D3(BJ), 0.21 eV (62%) in rev-vdW-DF2, 0.19 eV (57%) in RPBE. An apparent activation energy of sticking is only a rough measure of the saddle's energy from the gas. RPBE has no dispersion term, so can put a state that dispersion binds, as it does a large adsorbed molecule, far too high. The methods' agreement is therefore also counted without it. A value “on a cluster” is a hybrid's on the slab, corrected to the named method on a cluster that is cut from it, and so isn't independent of that hybrid's."}, {"for": ["at the two atoms of one dimer (bare Si and bare Ge)", "at the two atoms of one dimer (bare Si and bare Si)"], "about": "Plane-wave PAW DFT on slabs in the DFT code, with no zero-point terms. A learned potential proposed the structures, r²SCAN+rVV10 converged them, and any other method is a single point on those. This sort of step missed our check against measurements. Against 3 measured activation energies of hydrides' and HCl's sticking on Si(001) and Ge(001), with zero-point terms added and the lowest of our mechanisms for each, r²SCAN+rVV10 was off by 0.33 eV on average (98% of their mean size), and too low in each. On the same structures the error was 0.26 eV (77%) in HSE06-D3(BJ), 0.21 eV (62%) in rev-vdW-DF2, 0.19 eV (57%) in RPBE. An apparent activation energy of sticking is only a rough measure of the saddle's energy from the gas. RPBE has no dispersion term, so can put a state that dispersion binds, as it does a large adsorbed molecule, far too high. The methods' agreement is therefore also counted without it."}], "members": [{"member": "at the two atoms of one dimer (bare Ge and bare Ge)", "note": "Its own record lists a doubt.", "r²SCAN+rVV10": -2.21, "HSE06-D3(BJ)": -2.43, "rev-vdW-DF2": -1.9, "RPBE": -1.27}, {"member": "at the two atoms of one dimer (bare Si and bare Ge)", "note": "Its own record lists a doubt.", "r²SCAN+rVV10": -2.39, "HSE06-D3(BJ)": -2.61, "rev-vdW-DF2": -2.11, "RPBE": -1.49, "ωB97M-V": -2.53}, {"member": "at the two atoms of one dimer (bare Si and bare Si)", "r²SCAN+rVV10": -2.65, "HSE06-D3(BJ)": -2.86, "rev-vdW-DF2": -2.43, "RPBE": -1.81, "ωB97M-V": -2.78}], "agreement": {"margin": 0.03, "all methods but RPBE": {"on_each_member's_sign": {"agree": 3, "disagree": 0}, "on_each_pair's_order": {"agree": 3, "disagree": 0}}, "all methods": {"on_each_member's_sign": {"agree": 3, "disagree": 0}, "on_each_pair's_order": {"agree": 3, "disagree": 0}}, "HSE06-D3(BJ) against r²SCAN+rVV10": {"on_each_member's_sign": {"agree": 3, "disagree": 0}, "on_each_pair's_order": {"agree": 3, "disagree": 0}, "mean_difference": -0.217, "mean_absolute_difference_as_percent_of_the_mean_size": 9.0, "mean_absolute_difference_in_changes_between_members_as_percent_of_their_mean_size": 2.3}, "rev-vdW-DF2 against r²SCAN+rVV10": {"on_each_member's_sign": {"agree": 3, "disagree": 0}, "on_each_pair's_order": {"agree": 3, "disagree": 0}, "mean_difference": 0.27, "mean_absolute_difference_as_percent_of_the_mean_size": 11.2, "mean_absolute_difference_in_changes_between_members_as_percent_of_their_mean_size": 20.5}, "ωB97M-V against r²SCAN+rVV10": {"on_each_member's_sign": {"agree": 2, "disagree": 0}, "on_each_pair's_order": {"agree": 1, "disagree": 0}, "mean_difference": -0.135, "mean_absolute_difference_as_percent_of_the_mean_size": 5.4, "mean_absolute_difference_in_changes_between_members_as_percent_of_their_mean_size": 3.8}, "RPBE against r²SCAN+rVV10": {"on_each_member's_sign": {"agree": 3, "disagree": 0}, "on_each_pair's_order": {"agree": 3, "disagree": 0}, "mean_difference": 0.893, "mean_absolute_difference_as_percent_of_the_mean_size": 37.0, "mean_absolute_difference_in_changes_between_members_as_percent_of_their_mean_size": 22.7}}}]}